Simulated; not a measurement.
{"formula": "Mg2PtSn2", "space_group": "P-1", "property": "electric field gradients and quadrupole couplings", "method": {"name": "r²SCAN", "program": "dft", "known_error": "These runs use's own PAW data, which differ from the ground state's."}, "notes": ["The gradients are for atoms at rest. Vzz is the tensor's principal value of largest size. A coupling is the size of eQVzz/h, for the isotope's tabulated quadrupole moment Q (Stone, IAEA, INDC(NDS)-0833, 2021). A site's number counts its element's sites in the structure's order.", "Spin–orbit coupling is left out, which can move the gradients at and beside Pt and Sn. In our tests it moved some heavy elements' by next to nothing, and Bi's in Bi₂Se₃ by over half.", "We haven't compared a gradient at Pt with measurement, so the known error doesn't cover it.", "The remaining notes are on the crystal's structure and ground state.", "The crystal's structure is within 0.1 Å of space group C2/m.", "r²SCAN puts grey tin, the reference for Sn, about 0.1 eV per atom too far below white tin, the metal (against the real difference in Mehl et al., arXiv:2010.07168). So a metal's formation energy can be about 0.1 eV too high for each Sn atom, as our fit to measured intermetallics also finds, with a wide scatter. That changes its energy above the hull only where elemental Sn is a competing phase."], "caution": "Some of these results are doubtful; see the notes after them.", "values": {"sites": {"Mg1": {"Vzz_1e21_V_per_m2": 1.36, "asymmetry": 0.21, "isotope": "25Mg", "quadrupole_coupling_size_MHz": 6.54, "highest_NQR_line_MHz": 1.94}, "Mg2": {"Vzz_1e21_V_per_m2": -1.99, "asymmetry": 0.75, "isotope": "25Mg", "quadrupole_coupling_size_MHz": 9.6, "highest_NQR_line_MHz": 2.64}, "Pt": {"Vzz_1e21_V_per_m2": -12.5, "asymmetry": 0.48, "Vzz_axis": "towards a neighbouring Sn"}, "Sn1": {"Vzz_1e21_V_per_m2": 13.7, "asymmetry": 0.35}, "Sn2": {"Vzz_1e21_V_per_m2": -11.7, "asymmetry": 0.14}}}, "structure": {"cell": {"a": 4.21, "b": 5.307, "c": 10.962, "alpha": 89.9, "beta": 79.14, "gamma": 66.6}, "sites": [["Mg", "2i", 0.0318, 0.2787, 0.1521], ["Mg", "2i", 0.3296, 0.1458, 0.6989], ["Pt", "2i", 0.3762, 0.4272, 0.3168], ["Sn", "2i", 0.1127, 0.7279, 0.5479], ["Sn", "2i", 0.3463, 0.6966, 0.1045]], "relaxed_in": "r²SCAN", "starting_structure": "a guess, made by putting other elements into a known structure and scaling its cell"}, "ground_state": {"method": "r²SCAN", "program": "dft", "energy_above_hull_meV_per_atom": 81, "magnetic_order": "none"}, "notes_on_the_results": {"notes": ["By Löwdin's projections in the DFT code, Pt's d orbitals hold 9.25 electrons, and dxy + dx²−y² − (dxz + dyz)/2 − dz² is +0.06, with z along the axis of Vzz. These counts move charge from anions to cations, so they compare only between sites with like neighbours, and to about 0.03 electron. A positive imbalance makes Vzz more positive, but uneven p orbitals, which aren't counted, often outweigh it.", "The gradient at Pt is what is left of large parts that cancel.", "At Mg1, Mg2, Sn1 and Sn2, a coarser mesh of k-points may change the gradient by up to a quarter, or by 0.04 × 10²¹ V/m² where it is small."]}, "run_times": {"this_property": ["r²SCAN single point with electric field gradients (10 atoms, 1,920 k-points): 2.9 min on 16 vCPUs (Intel Xeon).", "r²SCAN single point with electric field gradients on a coarser k-mesh as a check (10 atoms, 900 k-points): 42 s on 16 vCPUs (Intel Xeon).", "r²SCAN single point (10 atoms, 440 k-points): 35 s on 16 vCPUs (Intel Xeon).", "Together these used 67 vCPU-minutes."]}}